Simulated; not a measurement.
{"formula": "RaCr(PO4)2", "space_group": "C2/m", "property": "relaxed structure and formation energy", "method": {"name": "r²SCAN+U (U = 1 eV on Cr)", "program": "dft", "known_error": "On oxides and halides with a U in our tests, it missed measured formation enthalpies by 0.03 eV per atom and volumes by 1% on average."}, "notes": ["DFT took every step of the relaxation. No distortion of lower symmetry was looked for, except any that an order of spins or orbitals brings, so the crystal may be unstable against one.", "The values with spin–orbit coupling rest on a further run, with no atom moved and the spins started along c. All the others leave it out.", "The hull is built from a list of measured and predicted phases of these elements, in the same method. Most of those were relaxed by a learned potential and then loosely by DFT, which in a few left the potential's cell as it was.", "The energies of the metals with a U, and of O₂, F₂ and Cl₂, each have a shift that is fitted to measured formation enthalpies.", "A label such as O1 counts that element's sites, in the structure's order.", "The formation energy is relative to bcc Ra, Cr's fitted energy, black P (measured enthalpies usually start from red P or else from white P, which lies higher) and O₂'s fitted energy.", "Our list of phases has no other structure of this formula, so none was compared.", "Nearly all the compounds of Ra from which the hull is built are copies of like elements' compounds, so a missing competing phase is likelier than usual.", "Radium has no stable isotope, so this crystal is radioactive.", "r²SCAN+U can choose the wrong magnetic order, or give one to a crystal that really has none."], "caution": "Some of these results are doubtful; see the notes after them.", "structure": {"cell": {"a": 8.027, "b": 5.182, "c": 7.932, "beta": 95.85}, "sites": [["Ra", "2a", 0, 0, 0], ["Cr", "2c", 0, 0, 0.5], ["P", "4i", 0.3731, 0, 0.6959], ["O", "4i", 0.2289, 0, 0.5507], ["O", "4i", 0.3192, 0, 0.8736], ["O", "8j", 0.0203, 0.2562, 0.3253]], "relaxed_in": "r²SCAN+U (U = 1 eV on Cr)", "before_relaxation": {"source": "a guess, made by putting other elements into another crystal's structure, with its cell estimated from like compounds, by learned potentials and a fit to DFT's volumes", "space_group": "C2/m", "cell": {"a": 8.11, "b": 5.224, "c": 7.814, "beta": 95.06}, "sites": [["Ra", "2a", 0, 0, 0], ["Cr", "2c", 0, 0, 0.5], ["P", "4i", 0.3709, 0, 0.7008], ["O", "4i", 0.2275, 0, 0.5534], ["O", "4i", 0.3162, 0, 0.8827], ["O", "8j", 0.0219, 0.2561, 0.3221]]}}, "values": {"formation_energy_eV_per_atom": -2.66, "energy_above_hull_meV_per_atom": 5, "band_gap_eV": 0.15, "gap_is_direct": false, "least_direct_gap_eV": 0.32, "density_g_per_cm3": 4.73, "volume_Å3_per_atom": 13.68, "magnetic_order": "ferromagnetic", "kind_of_order_is_decided_in_this_method": false, "net_moment_μB_per_formula_unit": 2.0, "formation_energy_with_spin_orbit_eV_per_atom": -2.659, "band_gap_with_spin_orbit_eV": 0.15, "dimensions_of_bonding": 3, "is_polar": false, "nearest_neighbours_Å": {"P–O": 1.52, "Cr–O": 1.84, "Ra–O": 2.85}, "neighbours": {"Ra": "10 O (2 at 2.85, 4 at 2.89 and 4 at 3.09 Å)", "Cr": "6 O (2 at 1.84 and 4 at 1.94 Å) [CrO₆ octahedron, angles 86 to 94°]", "P": "4 O (1 at 1.52, 2 at 1.54 and 1 at 1.55 Å)", "O1": "1 P at 1.55 Å and 1 Cr at 1.84 Å (P–O–Cr 145°)", "O2": "1 P at 1.52 Å and 3 Ra (1 at 2.85 and 2 at 3.09 Å)", "O3": "1 P at 1.54 Å, 1 Cr at 1.94 Å (P–O–Cr 137°) and 1 Ra at 2.89 Å"}, "shortest_distances_of_other_pairs_Å": {"Ra–Cr": 3.97}, "lowest_mixture_of_other_formulas": [{"formula": "RaCr2(P2O7)2", "space_group": "P-1", "share_of_atoms": 0.7, "formation_energy_eV_per_atom": -2.652, "structure_is_by_analogy": true}, {"formula": "Ra2P2O7", "space_group": "Pnma", "share_of_atoms": 0.183, "formation_energy_eV_per_atom": -3.057, "structure_is_by_analogy": true}, {"formula": "RaCrO4", "space_group": "Pnma", "share_of_atoms": 0.1, "formation_energy_eV_per_atom": -2.481, "structure_is_by_analogy": true}, {"formula": "O2", "share_of_atoms": 0.017}], "energy_above_that_mixture_meV_per_atom": 5}, "notes_on_the_results": {"notes": ["Another state ties with parallel spins, which are shown by convention.", "Through its 10 O, Ra shares edges with 6 Ra, 2 Cr and 4 P, and corners with 2 P. Through its 6 O, Cr shares edges with 2 Ra, and corners with 6 P. Through its 4 O, P shares edges with 2 Ra, and corners with 1 Ra and 3 Cr.", "The relaxed crystal is itself among the listed phases, one built by analogy with a form of BaCrP₂O₈.", "The magnetic order is undecided, since the lowest states are too close to rank with confidence.", "The gap depends on the order: in r²SCAN+U and on the same k-points, another state, with opposed spins and no net moment, has a gap that is 0.08 eV wider.", "Occupations of the d shells' natural orbitals, out of 1 for each spin, with U = 1 eV on Cr: Cr, majority 0.97, 0.96, 0.46, 0.37, 0.34 and minority 0.30, 0.28, 0.18, 0.14, 0.11.", "The electrons with a U may settle in several states, and this is the lowest that a search found in this cell.", "The band gap is indirect, from a point near k = (0.04, 0.47, −0.5) to Γ. Both edges of the gap belong to the majority spin. The least direct gap within one spin lies at a point near k = (0, 0.25, 0.47). Here k is in the reciprocal axes of the conventional cell.", "Spin–orbit coupling changes the gap by at most a third, and on average narrows the direct gaps by under a third of the least one, so the bands are taken not to be inverted by it.", "In our tests on oxides of tetravalent or pentavalent Cr, so narrow a gap in r²SCAN with a U was typically a quarter of HSE06's. So it may be several times too narrow, though the only one that we could set against measurement was too wide."]}, "run_times": {"relaxation_and_ground_state": ["r²SCAN+U single point, 18 runs (12 atoms): from 14 s (36 k-points, spin-polarised, light settings) to 88 s (64 k-points, spin-polarised) on 4 vCPUs (Intel Xeon), summing to 13 min.", "r²SCAN+U single point, 13 runs (spin-polarised): from 6 s (24 atoms, 36 k-points, light settings) to 67 s (24 atoms, 128 k-points) on 16 vCPUs, summing to 6.4 min.", "r²SCAN+U search for the lowest filling of the orbitals, 2 runs (12 atoms, 18 k-points, spin-polarised, light settings): 12 to 49 s each on 4 vCPUs (Intel Xeon).", "r²SCAN+U relaxation, 2 runs (spin-polarised): 2.7 min (12 atoms, 256 k-points, 8 steps) and 3.3 min (24 atoms, 54 k-points, 7 steps) on 16 vCPUs (Intel Xeon).", "r²SCAN+U single point with band energies, 3 runs (12 atoms, 256 k-points, spin-polarised): from 13 s (bands at 15 k-points) to 35 s (bands at 35 k-points) on 16 vCPUs, summing to 69 s.", "r²SCAN+U single point with band energies (12 atoms, 72 k-points, bands at 16 k-points, spin-polarised): 46 s on 4 vCPUs (Intel Xeon).", "r²SCAN+U+SOC single point with band energies, 2 runs (12 atoms, 72 k-points): 32 s (bands at 16 k-points) and 2.1 min (with a search for the band edges over many further k-points) on 16 vCPUs (AMD EPYC).", "Together these used 5.3 vCPU-hours."]}}